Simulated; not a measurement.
{"formula": "Bi2I4O13", "space_group": "P2_12_12_1", "property": "relaxed structure and ground state", "method": {"name": "revPBE+D3", "program": "dft", "in_general": "The crystal is relaxed with density functional theory in a plane-wave PAW code, using revPBE+D3, with spin. That is revPBE, a GGA functional, with the D3(BJ) correction for dispersion forces. DFT starts from a learned potential's guess (PET-MAD or PET-OMat) where that lies near the starting structure, and from the starting structure too where the guess goes far. A few collinear magnetic orders are tried wherever a moment survives, and the relaxation keeps the starting symmetry unless such an order lowers it. All this is at 0 K, for perfectly ordered crystals, without zero-point energy, spin–orbit coupling or a Hubbard U.", "caveats": ["Spin–orbit coupling, which is left out, may narrow this gap. In our tests on 266 insulators with bismuth, pooled over methods from PBE and r²SCAN to hybrids and G₀W₀, it took 0.45 eV off the gap in the median, and up to 1.7."]}, "values": {"volume_Å3_per_atom": 16.01, "density_g_per_cm3": 6.19, "formation_energy_eV_per_atom": -0.567, "band_gap_eV": 3.01, "least_direct_gap_eV": 3.01, "magnetic_order": "none"}, "structure": {"cell": {"a": 5.741, "b": 12.439, "c": 17.038}, "sites": [["Bi", "4a", 0.2171, 0.1551, 0.1756], ["Bi", "4a", 0.2303, 0.5131, 0.2015], ["I", "4a", 0.0586, 0.1402, 0.9719], ["I", "4a", 0.1181, 0.5461, 0.9273], ["I", "4a", 0.1886, 0.8296, 0.2362], ["I", "4a", 0.2381, 0.8319, 0.9114], ["O", "4a", 0.0257, 0.0676, 0.3997], ["O", "4a", 0.0387, 0.5047, 0.5563], ["O", "4a", 0.0465, 0.6309, 0.4233], ["O", "4a", 0.0715, 0.1642, 0.559], ["O", "4a", 0.077, 0.5328, 0.8197], ["O", "4a", 0.0866, 0.9375, 0.5498], ["O", "4a", 0.0863, 0.3327, 0.2024], ["O", "4a", 0.0894, 0.8432, 0.8147], ["O", "4a", 0.0916, 0.291, 0.3934], ["O", "4a", 0.0948, 0.9857, 0.2242], ["O", "4a", 0.0983, 0.1546, 0.8147], ["O", "4a", 0.1325, 0.6686, 0.2615], ["O", "4a", 0.2022, 0.7147, 0.5586]], "relaxed_in": "revPBE+D3", "starting_structure": "a measured one from the Crystallography Open Database", "before_relaxation": {"space_group": "P2_12_12_1", "cell": {"a": 5.683, "b": 12.394, "c": 16.849}, "sites": [["Bi", "4a", 0.216, 0.1559, 0.175], ["Bi", "4a", 0.2277, 0.5123, 0.2027], ["I", "4a", 0.0604, 0.1405, 0.97], ["I", "4a", 0.1202, 0.547, 0.9276], ["I", "4a", 0.1887, 0.8279, 0.2353], ["I", "4a", 0.236, 0.8325, 0.9115], ["O", "4a", 0.0286, 0.0683, 0.3987], ["O", "4a", 0.0369, 0.5066, 0.5579], ["O", "4a", 0.0416, 0.632, 0.4238], ["O", "4a", 0.0634, 0.1642, 0.5576], ["O", "4a", 0.0818, 0.537, 0.8196], ["O", "4a", 0.0861, 0.9418, 0.5498], ["O", "4a", 0.0867, 0.3312, 0.2025], ["O", "4a", 0.0867, 0.8439, 0.8164], ["O", "4a", 0.0963, 0.2881, 0.3918], ["O", "4a", 0.0968, 0.9816, 0.2249], ["O", "4a", 0.1012, 0.1552, 0.8149], ["O", "4a", 0.1296, 0.6646, 0.2623], ["O", "4a", 0.1964, 0.7158, 0.5593]]}}, "measured": ["Measured at 163 K: a = 5.683 Å, b = 12.394 Å and c = 16.849 Å (Cao et al., Inorganic Chemistry, 2011; COD 4327180). The relaxed volume is 2.5% larger. In the measured cell, the relaxed fractional coordinates put every atom within 0.06 Å of its measured place."], "notes_on_the_results": {"notes": ["Relaxed Bi₂I₄O₁₃: space group P2_12_12_1, 76 atoms in the primitive cell, 16.01 Å³ per atom, 6.19 g/cm³", "Neighbours: Bi1 has 7 O at 2.28 to 2.68 Å [1 more O at 3.12 Å]. Bi2 has 8 O (5 at 2.26 to 2.39 and 3 at 2.74 to 2.98 Å). I1, I2 and I4 have 3 O at 1.83 to 1.89 Å [IO₃ trigonal pyramid]. I3 has 4 O at 1.82 to 2.07 Å. O1, O3 and O5 have 1 I at 1.85 to 1.89 Å and 1 Bi at 2.29 to 2.37 Å (I–O–Bi 119 to 143°). O2, O6 and O11 have 1 I at 1.82 to 1.84 Å and 1 Bi at 2.68 to 2.98 Å (I–O–Bi 115 to 119°). O4 and O9 have 1 I at 1.84 Å. O7, O10 and O12 have 1 I at 1.89 to 2.07 Å and 2 Bi at 2.26 to 2.39 Å. O8 has 1 I at 1.86 Å and 2 Bi at 2.62 and 2.74 Å. O13 has 1 I at 1.84 Å and 1 Bi at 2.61 Å (I–O–Bi 132°). The shortest Bi–Bi distance is 3.75 Å.", "Formation energy: −0.567 eV per atom, from rhombohedral Bi (space group R-3m), solid I₂ (space group Cmce) and O₂ molecules.", "Magnetism: no moments survive from a start with parallel spins.", "Band gap (revPBE+D3): 3.01 eV, direct, at Γ. Spin–orbit coupling, which is left out, may narrow this gap. In our tests on 266 insulators with bismuth, pooled over methods from PBE and r²SCAN to hybrids and G₀W₀, it took 0.45 eV off the gap in the median, and up to 1.7."]}, "run_times": {"this_calculation": ["The learned potential PET-MAD, first guess at the structure, which DFT may not use (76 atoms): 23 s on 4 vCPUs (AMD EPYC).", "revPBE+D3 single point (76 atoms, 8 k-points, spin-polarised): 57 s on 16 vCPUs (AMD EPYC).", "revPBE+D3 relaxation, 2 runs (76 atoms): 61 s (40 k-points, 2 steps) and 2.2 min (8 k-points, 11 steps) on 16 vCPUs (AMD EPYC).", "revPBE+D3 single point with band energies, 2 runs (76 atoms, 8 k-points): 38 s (bands at 10 k-points) and 52 s (bands at 26 k-points) on 16 vCPUs.", "s-dftd3, D3 dispersion energies at several volumes (76 atoms): 1 s on 4 vCPUs (AMD EPYC).", "Together these used 92 vCPU-minutes."]}}